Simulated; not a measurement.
{"formula": "BaAg2ZrBr8", "space_group": "P-1", "property": "band gap", "method": {"name": "HSE06, without phonons or spin–orbit coupling, but for the values that name the coupling", "program": "dft", "known_error": "In our tests on nine compounds of Cu with an early transition metal, HSE06 was usually too wide, by 0.3 eV on average, and in two such oxides of Ag it was within 0.25."}, "notes": ["Coordinates of k are in the reciprocal axes of the conventional cell."], "values": {"band_gap_eV": 2.71, "gap_type": "indirect", "valence_top_at": "zone-boundary point k = (0, 0, 0.5)", "conduction_bottom_at": "zone-boundary point k = (0.5, 0, −0.5)", "least_direct_gap_eV": 2.79, "least_direct_gap_at": "zone-boundary point k = (0.5, 0, −0.5)", "band_gap_with_spin_orbit_eV": 2.7}, "structure": {"cell": {"a": 6.672, "b": 6.845, "c": 9.026, "alpha": 67.76, "beta": 89.5, "gamma": 79.61}, "sites": [["Ag", "2i", 0.4975, 0.2799, 0.2032], ["Ba", "1a", 0, 0, 0], ["Zr", "1b", 0, 0, 0.5], ["Br", "2i", 0.0625, 0.2914, 0.2135], ["Br", "2i", 0.1407, 0.2234, 0.6411], ["Br", "2i", 0.3628, 0.7762, 0.5075], ["Br", "2i", 0.4547, 0.7289, 0.0838]], "relaxed_in": "r²SCAN+rVV10", "starting_structure": "a calculated one from the Alexandria database"}, "ground_state": {"method": "r²SCAN+rVV10", "program": "dft", "energy_above_hull_meV_per_atom": 55, "band_gap_eV": 1.9, "magnetic_order": "none"}, "notes_on_the_results": {"notes": ["The gap with spin–orbit coupling is HSE06's, less the 0.01 eV that the coupling takes from the gap in r²SCAN on this structure."]}, "run_times": {"this_property": ["HSE06 single point with band energies (12 atoms, 32 k-points, bands at 5 k-points): 44 s on 32 vCPUs (Intel Xeon).", "r²SCAN single point (12 atoms, 32 k-points): 17 s on 4 vCPUs (Intel Xeon).", "r²SCAN single point (12 atoms, 120 k-points): 16 s on 16 vCPUs (Intel Xeon).", "r²SCAN single point with band energies, 2 runs (12 atoms, 32 k-points): 5 s (bands at 45 k-points) and 7 s (bands at 105 k-points) on 16 vCPUs (AMD EPYC).", "r²SCAN+SOC single point with band energies (12 atoms, 32 k-points, with a search for the band edges over many further k-points): 18 s on 16 vCPUs (Intel Xeon).", "Together these used 37 vCPU-minutes.", "Of these, the runs added for a study of the band edges with spin–orbit coupling (methods run: r²SCAN, r²SCAN+SOC) used 13 vCPU-minutes.", "A calculation may also rest on runs that weren't added for it."]}}